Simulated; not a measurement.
{"formula": "SnWO4", "space_group": "P2_13", "property": "band gap", "method": {"name": "HSE06, without phonons or spin–orbit coupling, but for the values that name the coupling", "program": "dft"}, "notes": ["HSE06's band edges were sought on its k-mesh, at points where the ground state's bands lie at or near their edges, and where its own levels pointed to a narrower gap. So a place that symmetry doesn't fix is usually taken from those bands, and is only rough.", "The change that spin–orbit coupling makes to the gap is from HSE06 made self-consistent with it.", "Coordinates of k are in the reciprocal axes of the conventional cell.", "The remaining notes are on the crystal's structure and ground state.", "A real form can lie above another if it is made at high pressure or temperature. DFT can also misrank two forms, as r²SCAN puts rutile above anatase, and hcp Co above bcc."], "values": {"band_gap_eV": 4.72, "gap_type": "indirect, but nearly direct", "valence_top_at": "near k = (0.33, 0, 0)", "conduction_bottom_at": "near k = (0.33, 0.25, 0)", "least_direct_gap_eV": 4.74, "least_direct_gap_at": "near k = (0.33, 0, 0)", "band_gap_with_spin_orbit_eV": 4.55, "gap_type_with_spin_orbit": "direct, or nearly so", "least_direct_gap_with_spin_orbit_eV": 4.55}, "measured": ["Measured: band gap 2.7 eV (β (cubic), direct, approximate).", "Measured: band gap 2.6 eV (β, cubic)."], "structure": {"cell": {"a": 7.361}, "sites": [["Sn", "4a", 0.3374, 0.3374, 0.3374], ["W", "4a", 0.6637, 0.6637, 0.6637], ["O", "4a", 0.8017, 0.8017, 0.8017], ["O", "12b", 0.0495, 0.3648, 0.2754]], "relaxed_in": "r²SCAN", "starting_structure": "a calculated one from the Open Quantum Materials Database"}, "ground_state": {"method": "r²SCAN", "program": "dft", "energy_above_hull_meV_per_atom": 28, "band_gap_eV": 3.97, "band_gap_with_spin_orbit_eV": 3.8, "magnetic_order": "none"}, "notes_on_the_results": {"notes": ["At their nearest, the two edges' k-points lie 0.21 Å⁻¹ apart.", "The remaining notes are on the crystal's structure and ground state.", "Another structure of this formula, a measured one (COD 9007595) in space group Pnna, lies 26 meV per atom below the crystal."], "on_the_method": {"known_error": "In our tests on 35 oxides of early transition metals to which it gave over 4 eV, HSE06's gap was always wider than the measured one, mostly an edge of absorption, by 1.0 eV on average."}}, "run_times": {"this_property": ["HSE06 single point with band energies, 2 runs (24 atoms, 3×3×3 k-mesh): 32 s (bands at 1 k-point) and 42 s (bands at 5 k-points) on 16 vCPUs (AMD EPYC).", "HSE06+SOC single point with band energies (24 atoms, 3×3×3 k-mesh, bands at 1 k-point): 6.0 min on 16 vCPUs (AMD EPYC).", "Together these used 1.9 vCPU-hours."]}}